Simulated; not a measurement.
{"formula": "Ca2Mg2Pd15", "space_group": "R-3m", "property": "Bader charges", "method": {"name": "r²SCAN, with Bader's analysis of the density", "program": "our DFT code", "known_error": "In our tests on over 100 crystals, our DFT code's and VASP's mean charges of an element differed by 0.01 e in the median, and by about 0.3 e at most, in perchlorates, where our DFT code's match a calculation with all the electrons."}, "notes": ["Sites are numbered by element in the order of the structure's list, and are given only where an element's atoms differ by 0.05 e or more.", "A Bader charge is not an oxidation state: in a salt it's usually smaller, and in an alloy it also counts how the atoms share the space.", "Our own script averages the atoms' charges, and gives any maximum of the density on a bond between two like atoms of a non-metal or metalloid to those atoms.", "Electrons between the atoms, as in an electride, count as an atom's unless the density has a maximum there."], "values": {"mean_charges_e": {"Ca": 1.47, "Mg": 1.6, "Pd": -0.41}, "charges_of_unlike_sites_e": {"Pd1": -0.46, "Pd2": -0.39, "Pd3": -0.4}, "mean_basin_volumes_Å3": {"Ca": 13.9, "Mg": 6.2, "Pd": 19.0}}, "structure": {"cell": {"a": 9.068, "c": 13.693}, "sites": [["Ca", "6c", 0, 0, 0.3518], ["Mg", "6c", 0, 0, 0.1028], ["Pd", "9d", 0.5, 0, 0.5], ["Pd", "18f", 0.3025, 0, 0], ["Pd", "18h", 0.1661, 0.8339, 0.4877]], "relaxed_in": "r²SCAN", "starting_structure": "a calculated one from the Alexandria database"}, "ground_state": {"method": "r²SCAN", "program": "our DFT code", "energy_above_hull_meV_per_atom": 69, "magnetic_order": "none"}, "run_times": {"this_property": ["Our DFT code, r²SCAN single point with Bader charges (19 atoms, 7×7×7 k-mesh): 12 s on 16 vCPUs (AMD EPYC)."]}}